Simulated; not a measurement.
{"formula": "Ta2FeNiSn2", "space_group": "I-42d", "property": "refractive index and optical absorption", "method": {"name": "r²SCAN by independent particles, moved to HSE06's gap, without excitons, local fields, phonons or spin–orbit coupling", "program": "dft", "known_error": "In our tests on 54 crystals with direct gaps over 1.2 eV, it missed the refractive index measured below the gap by 3% on average, while Abbe numbers were about a quarter too high, and absorption near the edge was often only half the measured."}, "notes": ["The onsets share the error of HSE06's gap. In our tests on eight compounds of Cr, Fe, Co or Ni without moments, HSE06's gap was always wider than the measured one, by 0.5 to 2.3 eV, about as much as it lay above plain r²SCAN's.", "The remaining notes are on the crystal's structure and ground state.", "In an intermetallic compound, boride, carbide or silicide of a transition metal, the gap in r²SCAN can be too wide as well as too narrow."], "structure": {"cell": {"a": 5.945, "c": 11.874}, "sites": [["Ta", "8d", 0.2392, 0.25, 0.125], ["Fe", "4a", 0, 0, 0], ["Ni", "4b", 0, 0, 0.5], ["Sn", "8d", 0.7466, 0.25, 0.125]], "relaxed_in": "r²SCAN", "starting_structure": "a calculated one from the Open Quantum Materials Database"}, "values": {"refractive_index_at_long_wavelengths": 4.47, "electronic_permittivity": 20.0, "refractive_index_at_589_nm": 6.84, "refractive_index_at_589_nm_by_polarisation": {"across c": 6.89, "along c": 6.73}, "birefringence_at_long_wavelengths": 0.045, "birefringence_at_589_nm": 0.155, "abbe_number": null, "onset_of_direct_absorption_at_1_per_μm_eV": 1.61, "onset_above_band_gap_eV": 0.82, "onset_of_direct_absorption_at_10_per_μm_eV": 1.85, "direct_absorption_at_589_nm_per_μm": 47, "efficiency_of_an_ideal_solar_cell_0.5_μm_thick_by_direct_absorption_percent": 12.0}, "ground_state": {"method": "r²SCAN", "program": "dft", "energy_above_hull_meV_per_atom": 0, "magnetic_order": "none"}, "notes_on_the_results": {"notes": ["Every transition is moved up by 0.28 eV, which makes the least direct gap 1.36 eV, as in HSE06. The band gap in HSE06 is 0.79 eV, and without phonons nothing is absorbed between the two.", "The transition across r²SCAN's least direct gap, at Γ, is forbidden or nearly so: its Kane energy 2|p|²/m is under 0.01 eV. The first transition at that point whose mean Kane energy is 1 eV or more lies 0.94 eV higher.", "Up to 8 eV, the mean ε₂, smoothed by 0.1 eV, has a peak of 36 at 2.6 eV.", "Light of 589 nm lies above the direct gap, so the index there is the real part of a complex one, which we haven't tested and which can change fast with the wavelength. The mean index doesn't rise from 656 nm to 486, where it is 6.25 and 5.81, so it has no Abbe number.", "Sunlight (AM1.5G) offers 55.1 mA/cm² above the band gap of 0.79 eV, of which a film 500 nm thick on a mirror, with no reflection at its front, absorbs 26.7 by direct transitions. With only the radiative loss of a perfect absorber with that gap, a film's efficiency would be 12.0%. With so indirect a gap a real film also absorbs with a phonon's help, as silicon does, and could be far more efficient.", "Spin–orbit coupling, which is left out, narrows the band gap by 0.06 eV, but hardly changes the least direct one."]}, "run_times": {"this_property": ["HSE06 single point with band energies (12 atoms, 75 k-points, bands at 6 k-points): 51 s on 16 vCPUs (AMD EPYC).", "r²SCAN single point with independent-particle optics (12 atoms, 147 k-points, 171 bands, k·p interpolation between the k-points): 1.9 min on 4 vCPUs (AMD EPYC).", "r²SCAN single point with independent-particle optics (12 atoms, 147 k-points, 1 k-point for the optics, 57 empty bands): 34 s on 4 vCPUs (AMD EPYC).", "Together these used 24 vCPU-minutes."]}}